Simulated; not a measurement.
{"film": "amorphous In–Zn oxide (In:Zn = 5:1)", "defect": "one added H", "method": "Plane-wave PAW DFT in VASP 6.6.1, with the potentials In_d, Ga_d_GW, Zn, O and H, at 450 eV, in a periodic amorphous cell of about 72 metal atoms, made self-consistent at the one k-point (¼, ¼, ¼). Each run begins with a rough one in PBEsol, which in a charged cell gives a BRMIX warning, as it starts from neutral atoms. Every run is a single point at a structure that r²SCAN relaxed in our DFT code, in a cell that a learned potential had quenched. A defect's structure is a minimum from a search about one site. It needn't be the lowest there, nor its charge the stable one. The cell has one defect for about 100 O, and a uniform background cancels any charge. Its O are matched to the perfect film's by the least movement, which also names any vacant site, and a distance from the defect is from the nearest of that site and its H. r²SCAN and LAK are meta-GGAs, and HSE06 is a screened hybrid. A quadrupole coupling, as NMR sees it, is C_Q = eQV_zz/h, where V_zz is the largest principal value in size of the electric field gradient at the nucleus, with the atoms at rest and no spin. η is that tensor's asymmetry, from 0 to 1, and near 1 the sign of C_Q means little. Q is 2.85783 for ²H, −25.58 for ¹⁷O, 772 for ¹¹⁵In, 107 for ⁷¹Ga and 122 for ⁶⁷Zn, in mb (Pyykkö, Mol. Phys. 116, 1328, 2018), the last good to 8%. The cores are frozen, so their polarisation is left out. The atoms described are any H, any hydroxyl's O, the nearest metal to any H on metal and, where electrons are trapped, the nearby metal or pair of metals whose spheres gain most s electrons in r²SCAN. Beside an H, those must also match the metals that hold the electrons in our DFT code. If that leaves no O or no metal, the most changed one is added, which is that within 4 Å whose 1s level the defect moves most, up or down. In, Ga and Zn count as bonded to O within 2.65, 2.35 and 2.5 Å, and to H within 2.45, 2.2 and 2.25, and H to O within 1.3.", "film's_making": "The film is modelled by 7 cubic, periodic and stoichiometric cells of 174 atoms, with no surface and no hydrogen of their own. A learned potential cooled each from a melt, at 30 K/ps from 1,900 to 700 K, at no pressure. Most compositions were cooled more slowly, but those like this one then tend to crystallise. 1 more of this film's cells was dropped for beginning to crystallise. r²SCAN relaxed the cells to zero pressure, though a cube keeps a shear stress of about 1 GPa, and aged them: it put a vacancy (neutral, and +2) or a proton at each O, or a hydride beside each metal atom, relaxed, undid that and relaxed again, and kept any form that was over 0.04 eV lower with no O–O or metal–metal bond. A wider search can still find lower ones. A sputtered or ALD film isn't made so, and its structure may differ.", "known_errors": "Against PySCF's r²SCAN with all electrons in 11 small molecules, the gradients at In, Ga and Zn were on average 10 to 12% too small with the usual potentials, and 2 to 4% with semicore ones, which free the next s and p shells. With either they were about 4% too small at O, and 3% too large at H. In four cells of amorphous InGaZnO₄, semicore potentials raised In's by 10%, Ga's by 9% and Zn's by 4%. No value here is corrected for that. In five defects' cells with the usual potentials, a cutoff of 600 eV or four k-points moved an element's in r²SCAN by under 1% on average. No larger cell was tried, and no second code has repeated a film.", "lab_check": "Against seven measured couplings of Zn, Ga and O in crystalline oxides and hydroxides, r²SCAN's median miss was 20%, which misses our bar of 15%, LAK's 20% and HSE06's 18%. r²SCAN's were 20 to 26% too small at three Ga, 43% at the one Zn, and up to 17% too large at three O. With semicore potentials, which we tried afterwards, its median miss was 18%. We found none at In or H, or in a film.", "series": "Quadrupole couplings: added H atoms in amorphous In–Zn oxide (In:Zn = 5:1)", "cell": {"name": "cell 4, site 150", "atoms_with_no_defect": "In60 Zn12 O102", "side_Å": 13.25, "film's_density_g/cm³": 6.63}, "charge": "−1", "hydrogen_is": "a hydroxyl", "atoms_within_4_Å_of_the_defect_or_described_below,_by_their_numbers_in_this_cell,_xyz_in_Å": "H 174: 0.00 0.00 0.00; O 150: -0.11 -0.77 0.59; O 155: 1.19 1.77 -0.80; Zn 65: -0.23 2.55 0.15; In 42: 1.99 -1.39 0.92; In 1: -1.33 -2.17 -0.75; O 105: -1.04 1.75 1.83; O 129: 2.00 0.59 1.79; In 23: 0.13 0.23 2.76; In 51: 0.72 -1.10 -2.47; O 167: -2.74 -0.50 -0.47; O 82: -2.00 2.21 -0.86; In 8: -2.87 1.15 0.93; O 130: 0.79 -1.89 2.77; In 2: -2.50 0.61 -2.30; In 27: 3.09 1.64 0.34; O 80: 3.57 -0.51 -0.25; O 111: -0.89 -0.12 -3.52", "about_this_form": ["In r²SCAN this form's highest filled level lies over the conduction edge or within 0.3 eV of it, so in a larger cell the band may take its electrons.", "Its H is bonded as at charge +1, and metals nearby trap the two further electrons. Except in Ga-rich films with no In, such forms nearly always lie over their site's form at +1 in HSE06, even with the Fermi level at the conduction edge.", "The film doesn't go back once this defect is undone, so its changes include a lasting rearrangement."], "nuclei": [{"nucleus": "²H of atom 174", "is": "a hydroxyl's H", "neighbours_(and_how_many_O_each_metal_has)": "nearest O at 0.972 and 2.27 Å; its O has In at 2.22 Å (6 O), In at 2.29 Å (5 O), In at 2.40 Å (6 O)", "C_Q_MHz": {"r²SCAN": 0.278, "LAK": 0.278, "HSE06": 0.28}, "η": {"r²SCAN": 0.02, "LAK": 0.02, "HSE06": 0.02}}, {"nucleus": "¹⁷O of atom 150", "is": "a hydroxyl's O", "neighbours_(and_how_many_O_each_metal_has)": "In at 2.22 Å (6 O), In at 2.29 Å (5 O), In at 2.40 Å (6 O); H at 0.972 Å", "from_the_defect_Å": 0.97, "in_the_perfect_film": "In at 2.02 Å (4 O), In at 2.05 Å (5 O), In at 2.10 Å (6 O)", "moved_from_there_Å": 1.44, "in_the_perfect_film_in_r²SCAN": {"C_Q_MHz": 4.95, "η": 0.43}, "C_Q_MHz": {"r²SCAN": -6.18, "LAK": -6.61, "HSE06": -6.15}, "η": {"r²SCAN": 0.13, "LAK": 0.15, "HSE06": 0.19}}, {"nucleus": "¹¹⁵In of atom 51", "is": "a metal with a share of the trapped electrons", "neighbours": "O at 2.02, 2.16 and 2.29 Å; nearest metal In at 2.89 Å", "from_the_defect_Å": 2.79, "in_the_perfect_film": "O at 2.00, 2.02, 2.06 and 2.13 Å; nearest metal Zn at 3.27 Å", "moved_from_there_Å": 0.24, "s_electrons_gained_in_r²SCAN": 0.18, "in_the_perfect_film_in_r²SCAN": {"C_Q_MHz": -204, "η": 0.95}, "C_Q_MHz": {"r²SCAN": -418, "LAK": -428, "HSE06": -447}, "η": {"r²SCAN": 0.78, "LAK": 0.73, "HSE06": 0.74}}], "other_atoms_within_4_Å": {"columns": "the atom (and its neighbours), its distance from the defect in Å, C_Q in MHz in the perfect film in r²SCAN, the same here in r²SCAN, LAK and HSE06, and η here in r²SCAN", "rows": ["O 155 (In2Zn) 2.27 3.57 2.42 2.21 2.63 0.53", "Zn 65 (4 O) 2.57 -25.8 -24.4 -24.7 -25.6 0.95", "In 42 (6 O) 2.60 190 169 168 179 0.84", "In 1 (5 O) 2.65 -327 311 315 330 0.43", "O 105 (In3Zn) 2.74 2.56 2.57 2.47 2.73 0.73", "O 129 (In3) 2.75 5.36 4.15 3.84 4.41 0.85", "In 23 (6 O, was 5 O) 2.77 231 207 203 217 0.10", "O 167 (In4) 2.82 1.89 3.71 3.46 3.89 0.63", "O 82 (In3Zn) 3.10 2.94 2.81 2.58 3.03 0.89", "In 8 (5 O) 3.22 -192 126 124 131 0.94", "O 130 (In4) 3.44 2.56 -4.06 -3.84 -4.24 0.40", "In 2 (6 O) 3.45 147 143 142 153 0.92", "In 27 (6 O) 3.51 -71 -116 -115 -121 0.68", "O 80 (In4) 3.62 -1.60 2.08 1.92 2.17 0.66", "O 111 (In4) 3.64 -1.97 -1.16 -1.14 -1.29 0.61"]}, "run_times": ["r²SCAN ground state, with core levels and field gradients, in VASP, 2 runs (174 to 175 atoms): 573 to 678 s each on 16 vCPUs (AMD EPYC, Intel Xeon).", "LAK ground state, with core levels and field gradients, in VASP (175 atoms): 949 s on 16 vCPUs (AMD EPYC).", "HSE06 ground state, with core levels and field gradients, in VASP (175 atoms): 2,362 s on 16 vCPUs (Intel Xeon)."]}